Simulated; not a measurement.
{"formula": "MoNiPt2", "space_group": "Pmmm", "property": "electric field gradients and quadrupole couplings", "method": {"name": "r²SCAN", "program": "our DFT code", "known_error": "These runs use's own PAW data, which differ from the ground state's."}, "notes": ["The gradients are for atoms at rest. Vzz is the tensor's principal value of largest size. A coupling is the size of eQVzz/h, for the isotope's tabulated quadrupole moment Q (Stone, IAEA, INDC(NDS)-0833, 2021).", "Spin–orbit coupling is left out, which can move the gradients at and beside Pt. In our tests it moved some heavy elements' by next to nothing, and Bi's in Bi₂Se₃ by over half.", "We haven't compared a gradient at Pt with measurement, so the known error doesn't cover it."], "caution": "Some of these results are doubtful; see the notes after them.", "structure": {"cell": {"a": 2.728, "b": 3.862, "c": 5.345}, "sites": [["Mo", "1a", 0, 0, 0], ["Ni", "1c", 0, 0, 0.5], ["Pt", "2t", 0.5, 0.5, 0.2538]], "relaxed_in": "r²SCAN", "starting_structure": "a calculated one from the Alexandria database"}, "values": {"sites": {"Mo": {"Vzz_1e21_V_per_m2": 3.06, "asymmetry": 0.66, "isotope": "95Mo", "quadrupole_coupling_size_MHz": 1.63, "highest_NQR_line_MHz": 0.455}, "Ni": {"Vzz_1e21_V_per_m2": 4.36, "asymmetry": 0.5, "isotope": "61Ni", "quadrupole_coupling_size_MHz": 17.1, "highest_NQR_line_MHz": 8.87}, "Pt": {"Vzz_1e21_V_per_m2": 6.77, "asymmetry": 0.63, "Vzz_axis": "along b"}}}, "ground_state": {"method": "r²SCAN", "program": "our DFT code", "energy_above_hull_meV_per_atom": 47, "magnetic_order": "none"}, "notes_on_the_results": {"notes": ["By Löwdin's projections in our DFT code, Pt's d orbitals hold 8.86 electrons, and dxy + dx²−y² − (dxz + dyz)/2 − dz² is +0.02, with z along the axis of Vzz. These counts move charge from anions to cations, so they compare only between sites with like neighbours, and to about 0.03 electron. A positive imbalance makes Vzz more positive, but uneven p orbitals, which aren't counted, often outweigh it.", "The gradient at Pt is what is left of large parts that cancel.", "The gradient at Ni is less sure than the known error says. In our repeats of gradients over 0.3 × 10²¹ V/m² that passed our other checks, our DFT code's and VASP's sizes differed by over a quarter at 17 of 48 sites of Ni, against 4% of the sites of most other elements.", "At Mo and Ni, a coarser mesh of k-points may change the gradient by up to a quarter, or by 0.04 × 10²¹ V/m² where it is small."]}, "run_times": {"this_property": ["Our DFT code, r²SCAN single point with electric field gradients (4 atoms, 17,400 k-points): 2.9 min on 4 vCPUs (Intel Xeon).", "Our DFT code, r²SCAN single point with electric field gradients on a coarser k-mesh as a check (4 atoms, 6,930 k-points): 84 s on 4 vCPUs (Intel Xeon).", "Our DFT code, r²SCAN single point (4 atoms, 3,672 k-points): 47 s on 4 vCPUs (Intel Xeon).", "Together these used 20 vCPU-minutes."]}}